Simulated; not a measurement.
{"formula": "LaTiSi2O7", "space_group": "C2", "property": "Bader charges", "method": {"name": "r²SCAN+U (U = 1.4 eV on Ti), with Bader's analysis of the density", "program": "our DFT code", "known_error": "In our tests on over 100 crystals, our DFT code's and VASP's mean charges of an element differed by 0.01 e in the median, and by about 0.3 e at most, in perchlorates, where our DFT code's match a calculation with all the electrons."}, "notes": ["Sites are numbered by element in the order of the structure's list, and are given only where an element's atoms differ by 0.05 e or more.", "A Bader charge is not an oxidation state: in a salt it's usually smaller, and in an alloy it also counts how the atoms share the space.", "Our own script averages the atoms' charges, and gives any maximum of the density on a bond between two like atoms of a non-metal or metalloid to those atoms.", "The remaining notes are on the crystal's structure and ground state.", "r²SCAN+U can choose the wrong magnetic order, or give one to a crystal that really has none.", "A U can give moments to a compound with one d electron that really has none, as it does the metal SrVO₃, and VO₂, whose ions really pair."], "caution": "The crystal's structure or ground state is in some doubt; see the notes after the results.", "values": {"mean_charges_e": {"La": 2.23, "Ti": 2.13, "Si": 3.32, "O": -1.57}, "charges_of_unlike_sites_e": {"O1": -1.69, "O2": -1.56, "O3": -1.58, "O4": -1.52}, "mean_basin_volumes_Å3": {"La": 18.3, "Ti": 8.7, "Si": 2.8, "O": 14.9}}, "structure": {"cell": {"a": 6.865, "b": 8.676, "c": 4.66, "beta": 98.86}, "sites": [["La", "2a", 0, 0, 0], ["Ti", "2a", 0, 0.6053, 0], ["Si", "4c", 0.216, 0.2818, 0.422], ["O", "2b", 0, 0.2181, 0.5], ["O", "4c", 0.132, 0.7882, 0.2785], ["O", "4c", 0.1925, 0.4411, 0.2395], ["O", "4c", 0.2205, 0.6421, 0.7819]], "relaxed_in": "r²SCAN+U (U = 1.4 eV on Ti)", "starting_structure": "a calculated one from the Alexandria database"}, "ground_state": {"method": "r²SCAN+U", "program": "our DFT code", "energy_above_hull_meV_per_atom": 28, "magnetic_order": "ferromagnetic", "kind_of_order_is_decided_in_this_method": false}, "notes_on_the_results": {"notes": ["The remaining notes are on the crystal's structure and ground state.", "The magnetic order is undecided, since the lowest states are too close to rank with confidence."]}, "run_times": {"this_property": ["Our DFT code, r²SCAN+U single point with Bader charges (11 atoms, 288 k-points, spin-polarised): 27 s on 16 vCPUs (AMD EPYC)."]}}